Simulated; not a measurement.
{"formula": "C6H4CdN4S2", "space_group": "P2_1/m", "property": "spin–orbit splittings at the band edges", "method": {"name": "r²SCAN with spin–orbit coupling", "program": "dft", "known_error": "In our tests on 11 semiconductors with no atom heavier than tellurium, r²SCAN's split-off energies were typically 5% under the measured ones (in Carrier and Wei, arXiv:cond-mat/0403409), while its gaps are usually too narrow, and its spin splittings have had only one test against measurement (Sakano et al., arXiv:1205.3005)."}, "notes": ["The bands, and so the gap, were made self-consistent with spin–orbit coupling, with no atom moved.", "The crystal has an inversion, which with time reversal keeps every level twofold, so no band's spins are split.", "Coordinates of k are in the reciprocal axes of the conventional cell.", "The remaining notes are on the crystal's structure and ground state.", "The gap in r²SCAN+rVV10 is typically 20 to 30% too narrow, by our tests."], "structure": {"cell": {"a": 5.562, "b": 12.391, "c": 6.89, "beta": 104.61}, "sites": [["Cd", "2a", 0, 0, 0], ["C", "2e", 0.1017, 0.25, 0.1157], ["C", "2e", 0.5405, 0.25, 0.3883], ["C", "4f", 0.4214, 0.1548, 0.315], ["C", "4f", 0.4382, 0.0963, 0.8096], ["N", "4f", 0.2019, 0.1548, 0.1788], ["N", "4f", 0.3515, 0.6007, 0.1022], ["H", "2e", 0.718, 0.25, 0.4985], ["H", "2e", 0.9246, 0.25, 0.0045], ["H", "4f", 0.5026, 0.0769, 0.3641], ["S", "4f", 0.1488, 0.0874, 0.6842]], "relaxed_in": "r²SCAN+rVV10", "starting_structure": "a measured one from the Crystallography Open Database"}, "values": {"r²SCAN_gap_without_the_coupling_eV": 2.76, "r²SCAN_gap_with_the_coupling_eV": 2.76, "valence_top_at": "zone-boundary point k = (0.5, 0, −0.5)", "conduction_bottom_at": "near k = (0.12, 0.04, 0.08)", "valence_spin_splitting_meV": 0, "valence_spin_splitting_coefficient_α_eV_Å": 0, "conduction_spin_splitting_meV": 0, "conduction_spin_splitting_coefficient_α_eV_Å": 0}, "ground_state": {"method": "r²SCAN+rVV10", "program": "dft", "energy_above_hull_meV_per_atom": 255, "magnetic_order": "none"}, "notes_on_the_results": {"notes": ["Without the coupling, neither edge is a threefold level that lies clear of the other bands, so no split-off energy is given.", "The remaining notes are on the crystal's structure and ground state.", "Its volume ends 5% smaller than in the measured structure from which it began. The calculation leaves out thermal and zero-point expansion."]}, "run_times": {"this_property": ["r²SCAN single point (34 atoms, 24 k-points): 18 s on 4 vCPUs (AMD EPYC).", "r²SCAN single point (34 atoms, 80 k-points): 14 s on 16 vCPUs (AMD EPYC).", "r²SCAN single point with band energies, 3 runs (34 atoms, 24 k-points): from 11 s (bands at 32 k-points) to 12 s (bands at 80 k-points) on 16 vCPUs (AMD EPYC), summing to 34 s.", "r²SCAN+SOC single point with band energies (34 atoms, 24 k-points, with a search for the band edges over many further k-points): 25 s on 16 vCPUs (AMD EPYC).", "Together these used 21 vCPU-minutes."]}}